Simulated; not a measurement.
{"formula": "Sr2Pt2Sn3", "space_group": "C2/m", "property": "electric field gradients and quadrupole couplings", "method": {"name": "r²SCAN", "program": "dft", "known_error": "These runs use's own PAW data, which differ from the ground state's."}, "notes": ["The gradients are for atoms at rest. Vzz is the tensor's principal value of largest size. A coupling is the size of eQVzz/h, for the isotope's tabulated quadrupole moment Q (Stone, IAEA, INDC(NDS)-0833, 2021). A site's number counts its element's sites in the structure's order.", "Spin–orbit coupling is left out, which can move the gradients at and beside Pt and Sn. In our tests it moved some heavy elements' by next to nothing, and Bi's in Bi₂Se₃ by over half.", "We haven't compared a gradient at Pt with measurement, so the known error doesn't cover it."], "caution": "Some of these results are doubtful; see the notes after them.", "structure": {"cell": {"a": 11.501, "b": 4.38, "c": 7.793, "beta": 116.57}, "sites": [["Sr", "4i", 0.3547, 0, 0.2123], ["Pt", "4i", 0.3594, 0, 0.7683], ["Sn", "2a", 0, 0, 0], ["Sn", "4i", 0.1294, 0, 0.4446]], "relaxed_in": "r²SCAN", "starting_structure": "a calculated one from the Alexandria database"}, "values": {"sites": {"Sr": {"Vzz_1e21_V_per_m2": -5.59, "asymmetry": 0.74, "isotope": "87Sr", "quadrupole_coupling_size_MHz": 41.2, "highest_NQR_line_MHz": 6.56}, "Pt": {"Vzz_1e21_V_per_m2": -7.57, "asymmetry": 0.91, "Vzz_axis": "along b"}, "Sn1": {"Vzz_1e21_V_per_m2": 15.8, "asymmetry": 0.27}, "Sn2": {"Vzz_1e21_V_per_m2": 11.7, "asymmetry": 0.25}}}, "ground_state": {"method": "r²SCAN", "program": "dft", "energy_above_hull_meV_per_atom": 114, "magnetic_order": "none"}, "notes_on_the_results": {"notes": ["By Löwdin's projections in the DFT code, Pt's d orbitals hold 9.10 electrons, and dxy + dx²−y² − (dxz + dyz)/2 − dz² is +0.04, with z along the axis of Vzz. These counts move charge from anions to cations, so they compare only between sites with like neighbours, and to about 0.03 electron. A positive imbalance makes Vzz more positive, but uneven p orbitals, which aren't counted, often outweigh it.", "The gradient at Pt is what is left of large parts that cancel.", "At Sr, Sn1 and Sn2, a coarser mesh of k-points may change the gradient by up to a quarter, or by 0.04 × 10²¹ V/m² where it is small.", "Where the asymmetry is near 1, Vzz's sign and axis say little."]}, "run_times": {"this_property": ["r²SCAN single point with electric field gradients (7 atoms, 2,304 k-points): 40 s on 16 vCPUs (Intel Xeon).", "r²SCAN single point with electric field gradients on a coarser k-mesh as a check (7 atoms, 1,152 k-points): 1.7 min on 4 vCPUs (Intel Xeon).", "r²SCAN single point (7 atoms, 525 k-points): 11 s on 16 vCPUs (AMD EPYC).", "Together these used 20 vCPU-minutes."]}}